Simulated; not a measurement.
{"formula": "Bi3SbO7", "space_group": "C222_1", "property": "refractive index and optical absorption", "method": {"name": "r²SCAN with spin–orbit coupling, by independent particles, with the shift that would give HSE06's gap without the coupling, and without excitons, local fields or phonons", "program": "dft", "known_error": "In our tests it missed 15 measured gaps of compounds of Tl, Pb or Bi by 0.4 eV on average, mostly too low, and eight refractive indices were 4% too high."}, "notes": ["Each transition is smeared by 0.1 eV, which limits how well an onset is placed.", "The remaining notes are on the crystal's structure and ground state.", "With spin–orbit coupling a gap in r²SCAN is usually too narrow, so it needn't be nearer the real one than the gap without."], "caution": "The crystal's structure or ground state is in some doubt; see the notes after the results.", "values": {"refractive_index_at_long_wavelengths": 2.4, "electronic_permittivity": 5.77, "refractive_index_at_589_nm": 2.54, "refractive_index_at_589_nm_by_polarisation": {"along a": 2.52, "along b": 2.56, "along c": 2.54}, "birefringence_at_long_wavelengths": 0.04, "birefringence_at_589_nm": 0.038, "abbe_number": 12, "onset_of_direct_absorption_at_1_per_μm_eV": 3.01, "onset_above_band_gap_eV": 0.24, "onset_of_direct_absorption_at_10_per_μm_eV": 3.53, "direct_absorption_at_589_nm_per_μm": 0, "efficiency_of_an_ideal_solar_cell_0.5_μm_thick_by_direct_absorption_percent": 4.4}, "structure": {"cell": {"a": 7.796, "b": 10.951, "c": 7.624}, "sites": [["Bi", "4a", 0.0374, 0, 0], ["Bi", "8c", 0.2387, 0.2566, 0.755], ["Sb", "4a", 0.5005, 0, 0], ["O", "4b", 0, 0.1321, 0.25], ["O", "4b", 0, 0.5565, 0.25], ["O", "4b", 0, 0.8639, 0.25], ["O", "8c", 0.1698, 0.371, 0.0418], ["O", "8c", 0.199, 0.3847, 0.4636]], "relaxed_in": "r²SCAN", "starting_structure": "a calculated one from the Alexandria database"}, "ground_state": {"method": "r²SCAN", "program": "dft", "energy_above_hull_meV_per_atom": 34, "magnetic_order": "none"}, "notes_on_the_results": {"notes": ["Every transition is moved up by 0.71 eV, which without the coupling would make the least direct gap 3.43 eV, as in HSE06. The coupling narrows r²SCAN's least direct gap by 0.53 eV, to 2.19 eV, which the shift makes 2.90 eV. It narrows r²SCAN's band gap by 0.32 eV, and the same change turns the 3.09 eV in HSE06 into 2.77 eV.", "Some polarisation reaches 1 per μm at 2.93 eV, and at 3.09 eV all of them do, a spread of 0.16 eV. By axis, it is first reached at 2.93 eV along a, 3.05 eV along b and 3.09 eV along c.", "Up to 10 eV, the mean ε₂, smoothed by 0.1 eV, has peaks of 6.5 at 4.5 eV and 7.0 at 6.2 eV.", "Sunlight (AM1.5G) offers 3.3 mA/cm² above the band gap of 2.77 eV, of which a film 500 nm thick on a mirror, with no reflection at its front, absorbs 1.9 by direct transitions. With only the radiative loss of a perfect absorber with that gap, a film's efficiency would be 4.4%.", "Without the coupling, by the same functional and shift, absorption would reach 1 per μm at 3.49 eV, which is 0.40 eV above its band gap of 3.09 eV; the spread between polarisations would be 0.09 eV; the index at 589 nm would be 2.42; the Abbe number would be 17.9; a film's efficiency would be 1.2%.", "The remaining notes are on the crystal's structure and ground state.", "The crystal lies 34 meV per atom above another structure of this formula, a measured one (COD 9009778) in space group P-1.", "Without spin–orbit coupling, a wide gap in r²SCAN of an oxide of Bi is typically within about 10% of the measured edge of absorption."]}, "run_times": {"this_property": ["r²SCAN single point (22 atoms, 36 k-points): 19 s on 4 vCPUs (AMD EPYC).", "HSE06 single point with band energies, 2 runs (22 atoms, 45 k-points): 26 s (bands at 9 k-points) and 30 s (bands at 1 k-point) on 16 vCPUs (AMD EPYC).", "r²SCAN+SOC single point with band energies (22 atoms, 36 k-points, with a search for the band edges over many further k-points): 15 s on 16 vCPUs (AMD EPYC).", "r²SCAN+SOC single point with independent-particle optics (22 atoms, 64 k-points, 1,728-point k-mesh for the optics, 342 bands): 19 min on 16 vCPUs (AMD EPYC).", "r²SCAN single point with independent-particle optics (22 atoms, 64 k-points, 1,728-point k-mesh for the optics, 171 bands): 96 s on 16 vCPUs (AMD EPYC).", "r²SCAN single point with independent-particle optics (22 atoms, 60 k-points, 30-point k-mesh for the optics, 171 bands, k·p interpolation between the k-points): 2.0 min on 4 vCPUs (AMD EPYC).", "Together these used 5.9 vCPU-hours."]}}